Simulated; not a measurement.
{"material": "amorphous Zr₀.₉Al₀.₁O₁.₉₅ on 4H-SiC", "family": "amorphous insulators on GaN and silicon carbide", "design": {"channel": "4H-SiC", "host": "Zr", "guest": "Al", "share": 0.1, "nitrogen": 0}, "what": "one periodic stack of amorphous Zr₀.₉Al₀.₁O₁.₉₅ and 4H-SiC(0001), with two interfaces", "formula": "Al4Zr31C120H24O80Si120", "method": "Quenched from the melt with the learned potential PET-MAD, and partly relaxed in r²SCAN with the channel's inner planes held. The barriers use this stack's line-up, HSE06 edges for the channel, and dielectric-dependent PBE0 edges for the vibrating glass. The channel is two mirrored halves, whose backs are capped with hydrogen and face each other across a gap.", "check_against_measurements": {"summary": "Barriers for holes were compared with 18 photoemission values from three groups, mostly of simple oxides on GaN. A change of insulator within one group's values was 0.63 eV off, against 1.03 eV for predicting no change, but among the metal oxides alone it was hardly better than predicting no change. Barriers for electrons failed the same check (1.6 eV off, no better than no change), and oxynitrides, the interface's own dipole and the other properties are unchecked.", "properties": {"barrier for holes": {"bar": "missed, with an error in a change of 0.63 eV, where 0.5 was allowed and predicting no change gives 1.03", "least_change_taken_as_resolved": "0.65 eV"}}, "failed": {"barrier for electrons": "an error in a change of 1.63 eV, against a bar of 0.50 and 1.60 for predicting no change"}}, "known_limit": "Against 12 measured cases on GaN and SiC, ten of this method's conduction edges were within about 0.8 eV, as often high as low. MgO's was about 3 eV too low, and that of an oxide of Al and Ti 1.5 eV too high. So a change in the barrier for electrons between insulators was no better than predicting none.", "caveats": ["By our own rule, a cell is partly crystallised if its cations' strongest Bragg peak is over half a perfect crystal's. Glassy ones have 0.15 to 0.4 of it, and some lie between.", "The hybrid's gaps of these glasses can miss those of real films by about 2 eV either way. Silica's is 9.9 eV against a measured 8.9 (Afanas'ev and Stesmans, 2000), and MgO's barriers on GaN are 2.3 eV for holes and 0.1 for electrons, against a measured 1.2 and 2.8 (Supardan and colleagues, 2019)."], "quench_ps": 13.8, "partly_crystallised": false, "strongest_bragg_peak_of_the_cations": 0.192, "barriers_ev": {"electrons": 0.397, "holes": 2.111}, "r2scan_gap_at_one_k_point_ev": 2.585, "largest_force_left_ev_angstrom": 0.064, "structure_from_learned_potential": {"lattice_angstrom": [[9.228, 5.328, 0.0], [-9.228, 5.328, 0.0], [0.0, 0.0, 46.088]], "sites_fractional": [["Si", 0.0011, 0.502, 0.5971], ["Si", 0.1695, 0.8334, 0.5948], ["Si", 0.0042, 0.0002, 0.5944], ["Si", 0.1714, 0.3368, 0.5935], ["Si", 0.3414, 0.667, 0.5964], ["Si", 0.335, 0.1651, 0.5953], ["Si", 0.5051, 0.5004, 0.5949], ["Si", 0.6728, 0.8354, 0.5937], ["Si", 0.499, 0.9995, 0.5931], ["Si", 0.6715, 0.3314, 0.5961], ["Si", 0.8383, 0.6681, 0.5951], ["Si", 0.8393, 0.1655, 0.595], ["C", 0.1703, 0.6657, 0.583], ["C", 0.3333, 0.9992, 0.5804], ["C", 0.1703, 0.1686, 0.581], ["C", 0.3382, 0.5015, 0.5807], ["C", 0.5029, 0.8337, 0.5809], ["C", 0.504, 0.3317, 0.5822], ["C", 0.6712, 0.6672, 0.5813], ["C", 0.8389, 0.0016, 0.5805], ["C", 0.6705, 0.165, 0.5816], ["C", 0.8359, 0.4997, 0.5818], ["C", 0.0041, 0.834, 0.581], ["C", 0.0023, 0.3362, 0.5819], ["Si", 0.167, 0.666, 0.5409], ["Si", 0.3328, 0.9997, 0.5398], ["Si", 0.1674, 0.167, 0.5401], ["Si", 0.3342, 0.5005, 0.5401], ["Si", 0.5, 0.833, 0.5401], ["Si", 0.5008, 0.333, 0.5407], ["Si", 0.6674, 0.6665, 0.5402], ["Si", 0.8343, 0.0005, 0.5398], ["Si", 0.6675, 0.1665, 0.5403], ["Si", 0.8338, 0.4998, 0.5406], ["Si", 0.0007, 0.8334, 0.5401], ["Si", 0.0, 0.3343, 0.5404], ["C", 0.1667, 0.5, 0.5264], ["C", 0.3333, 0.8333, 0.5264], ["C", 0.1667, 1.0, 0.5264], ["C", 0.3333, 0.3333, 0.5264], ["C", 0.5, 0.6667, 0.5264], ["C", 0.5, 0.1667, 0.5264], ["C", 0.6667, 0.5, 0.5264], ["C", 0.8333, 0.8333, 0.5264], ["C", 0.6667, 1.0, 0.5264], ["C", 0.8333, 0.3333, 0.5264], ["C", 0.0, 0.6667, 0.5264], ["C", 0.0, 0.1667, 0.5264], ["Si", 0.1667, 0.5, 0.4853], ["Si", 0.3333, 0.8333, 0.4853], ["Si", 0.1667, 1.0, 0.4853], ["Si", 0.3333, 0.3333, 0.4853], ["Si", 0.5, 0.6667, 0.4853], ["Si", 0.5, 0.1667, 0.4853], ["Si", 0.6667, 0.5, 0.4853], ["Si", 0.8333, 0.8333, 0.4853], ["Si", 0.6667, 1.0, 0.4853], ["Si", 0.8333, 0.3333, 0.4853], ["Si", 0.0, 0.6667, 0.4853], ["Si", 0.0, 0.1667, 0.4853], ["C", 0.1667, 0.6667, 0.4717], ["C", 0.3333, 0.0, 0.4717], ["C", 0.1667, 0.1667, 0.4717], ["C", 0.3333, 0.5, 0.4717], ["C", 0.5, 0.8333, 0.4717], ["C", 0.5, 0.3333, 0.4717], ["C", 0.6667, 0.6667, 0.4717], ["C", 0.8333, 0.0, 0.4717], ["C", 0.6667, 0.1667, 0.4717], ["C", 0.8333, 0.5, 0.4717], ["C", 0.0, 0.8333, 0.4717], ["C", 0.0, 0.3333, 0.4717], ["Si", 0.1667, 0.6667, 0.4307], ["Si", 0.3333, 0.0, 0.4307], ["Si", 0.1667, 0.1667, 0.4307], ["Si", 0.3333, 0.5, 0.4307], ["Si", 0.5, 0.8333, 0.4307], ["Si", 0.5, 0.3333, 0.4307], ["Si", 0.6667, 0.6667, 0.4307], ["Si", 0.8333, 0.0, 0.4307], ["Si", 0.6667, 0.1667, 0.4307], ["Si", 0.8333, 0.5, 0.4307], ["Si", 0.0, 0.8333, 0.4307], ["Si", 0.0, 0.3333, 0.4307], ["C", 1.0, 0.5, 0.4172], ["C", 0.1667, 0.8333, 0.4172], ["C", 0.0, 0.0, 0.4172], ["C", 0.1667, 0.3333, 0.4172], ["C", 0.3333, 0.6667, 0.4172], ["C", 0.3333, 0.1667, 0.4172], ["C", 0.5, 0.5, 0.4172], ["C", 0.6667, 0.8333, 0.4172], ["C", 0.5, 1.0, 0.4172], ["C", 0.6667, 0.3333, 0.4172], ["C", 0.8333, 0.6667, 0.4172], ["C", 0.8333, 0.1667, 0.4172], ["Si", 1.0, 0.5, 0.3761], ["Si", 0.1667, 0.8333, 0.3761], ["Si", 0.0, 0.0, 0.3761], ["Si", 0.1667, 0.3333, 0.3761], ["Si", 0.3333, 0.6667, 0.3761], ["Si", 0.3333, 0.1667, 0.3761], ["Si", 0.5, 0.5, 0.3761], ["Si", 0.6667, 0.8333, 0.3761], ["Si", 0.5, 1.0, 0.3761], ["Si", 0.6667, 0.3333, 0.3761], ["Si", 0.8333, 0.6667, 0.3761], ["Si", 0.8333, 0.1667, 0.3761], ["C", 0.1667, 0.6667, 0.3624], ["C", 0.3333, 0.0, 0.3624], ["C", 0.1667, 0.1667, 0.3624], ["C", 0.3333, 0.5, 0.3624], ["C", 0.5, 0.8333, 0.3624], ["C", 0.5, 0.3333, 0.3624], ["C", 0.6667, 0.6667, 0.3624], ["C", 0.8333, 0.0, 0.3624], ["C", 0.6667, 0.1667, 0.3624], ["C", 0.8333, 0.5, 0.3624], ["C", 0.0, 0.8333, 0.3624], ["C", 0.0, 0.3333, 0.3624], ["H", 0.1667, 0.6667, 0.3392], ["H", 0.3333, 0.0, 0.3392], ["H", 0.1667, 0.1667, 0.3392], ["H", 0.3333, 0.5, 0.3392], ["H", 0.5, 0.8333, 0.3392], ["H", 0.5, 0.3333, 0.3392], ["H", 0.6667, 0.6667, 0.3392], ["H", 0.8333, 0.0, 0.3392], ["H", 0.6667, 0.1667, 0.3392], ["H", 0.8333, 0.5, 0.3392], ["H", 0.0, 0.8333, 0.3392], ["H", 0.0, 0.3333, 0.3392], ["Si", 0.0018, 0.5081, 0.0002], ["Si", 0.1669, 0.8361, 0.0017], ["Si", 0.9995, 0.0055, 0.0017], ["Si", 0.167, 0.3423, 0.998], ["Si", 0.3326, 0.6731, 0.0002], ["Si", 0.3315, 0.1686, 0.0002], ["Si", 0.4945, 0.4991, 0.9982], ["Si", 0.6671, 0.8414, 0.9998], ["Si", 0.5006, 0.0046, 0.0005], ["Si", 0.664, 0.336, 0.9991], ["Si", 0.827, 0.6664, 0.0013], ["Si", 0.8359, 0.1764, 0.0003], ["C", 0.167, 0.6709, 0.0146], ["C", 0.3325, 0.0031, 0.014], ["C", 0.1666, 0.1733, 0.0129], ["C", 0.3329, 0.5051, 0.0129], ["C", 0.4999, 0.8369, 0.0139], ["C", 0.4984, 0.3359, 0.0135], ["C", 0.6616, 0.6691, 0.0127], ["C", 0.8335, 0.0067, 0.0139], ["C", 0.6677, 0.1719, 0.0135], ["C", 0.8316, 0.5018, 0.0134], ["C", 0.998, 0.8357, 0.0139], ["C", 0.0017, 0.3406, 0.0135], ["Si", 0.1669, 0.6671, 0.0551], ["Si", 0.3334, 0.0006, 0.0548], ["Si", 0.167, 0.1685, 0.0543], ["Si", 0.3334, 0.5007, 0.0541], ["Si", 0.5, 0.8336, 0.0547], ["Si", 0.4998, 0.3339, 0.0543], ["Si", 0.6649, 0.6667, 0.0542], ["Si", 0.8331, 0.0013, 0.0548], ["Si", 0.667, 0.1678, 0.0545], ["Si", 0.8328, 0.4997, 0.0545], ["Si", 0.9997, 0.8336, 0.0549], ["Si", 0.0006, 0.3347, 0.0544], ["C", 0.1667, 0.5, 0.0682], ["C", 0.3333, 0.8333, 0.0682], ["C", 0.1667, 1.0, 0.0682], ["C", 0.3333, 0.3333, 0.0682], ["C", 0.5, 0.6667, 0.0682], ["C", 0.5, 0.1667, 0.0682], ["C", 0.6667, 0.5, 0.0682], ["C", 0.8333, 0.8333, 0.0682], ["C", 0.6667, 1.0, 0.0682], ["C", 0.8333, 0.3333, 0.0682], ["C", 0.0, 0.6667, 0.0682], ["C", 0.0, 0.1667, 0.0682], ["Si", 0.1667, 0.5, 0.1093], ["Si", 0.3333, 0.8333, 0.1093], ["Si", 0.1667, 1.0, 0.1093], ["Si", 0.3333, 0.3333, 0.1093], ["Si", 0.5, 0.6667, 0.1093], ["Si", 0.5, 0.1667, 0.1093], ["Si", 0.6667, 0.5, 0.1093], ["Si", 0.8333, 0.8333, 0.1093], ["Si", 0.6667, 1.0, 0.1093], ["Si", 0.8333, 0.3333, 0.1093], ["Si", 0.0, 0.6667, 0.1093], ["Si", 0.0, 0.1667, 0.1093], ["C", 0.1667, 0.6667, 0.1229], ["C", 0.3333, 0.0, 0.1229], ["C", 0.1667, 0.1667, 0.1229], ["C", 0.3333, 0.5, 0.1229], ["C", 0.5, 0.8333, 0.1229], ["C", 0.5, 0.3333, 0.1229], ["C", 0.6667, 0.6667, 0.1229], ["C", 0.8333, 0.0, 0.1229], ["C", 0.6667, 0.1667, 0.1229], ["C", 0.8333, 0.5, 0.1229], ["C", 0.0, 0.8333, 0.1229], ["C", 0.0, 0.3333, 0.1229], ["Si", 0.1667, 0.6667, 0.1639], ["Si", 0.3333, 0.0, 0.1639], ["Si", 0.1667, 0.1667, 0.1639], ["Si", 0.3333, 0.5, 0.1639], ["Si", 0.5, 0.8333, 0.1639], ["Si", 0.5, 0.3333, 0.1639], ["Si", 0.6667, 0.6667, 0.1639], ["Si", 0.8333, 0.0, 0.1639], ["Si", 0.6667, 0.1667, 0.1639], ["Si", 0.8333, 0.5, 0.1639], ["Si", 0.0, 0.8333, 0.1639], ["Si", 0.0, 0.3333, 0.1639], ["C", 1.0, 0.5, 0.1774], ["C", 0.1667, 0.8333, 0.1774], ["C", 0.0, 0.0, 0.1774], ["C", 0.1667, 0.3333, 0.1774], ["C", 0.3333, 0.6667, 0.1774], ["C", 0.3333, 0.1667, 0.1774], ["C", 0.5, 0.5, 0.1774], ["C", 0.6667, 0.8333, 0.1774], ["C", 0.5, 1.0, 0.1774], ["C", 0.6667, 0.3333, 0.1774], ["C", 0.8333, 0.6667, 0.1774], ["C", 0.8333, 0.1667, 0.1774], ["Si", 1.0, 0.5, 0.2185], ["Si", 0.1667, 0.8333, 0.2185], ["Si", 0.0, 0.0, 0.2185], ["Si", 0.1667, 0.3333, 0.2185], ["Si", 0.3333, 0.6667, 0.2185], ["Si", 0.3333, 0.1667, 0.2185], ["Si", 0.5, 0.5, 0.2185], ["Si", 0.6667, 0.8333, 0.2185], ["Si", 0.5, 1.0, 0.2185], ["Si", 0.6667, 0.3333, 0.2185], ["Si", 0.8333, 0.6667, 0.2185], ["Si", 0.8333, 0.1667, 0.2185], ["C", 0.1667, 0.6667, 0.2322], ["C", 0.3333, 0.0, 0.2322], ["C", 0.1667, 0.1667, 0.2322], ["C", 0.3333, 0.5, 0.2322], ["C", 0.5, 0.8333, 0.2322], ["C", 0.5, 0.3333, 0.2322], ["C", 0.6667, 0.6667, 0.2322], ["C", 0.8333, 0.0, 0.2322], ["C", 0.6667, 0.1667, 0.2322], ["C", 0.8333, 0.5, 0.2322], ["C", 0.0, 0.8333, 0.2322], ["C", 0.0, 0.3333, 0.2322], ["H", 0.1667, 0.6667, 0.2554], ["H", 0.3333, 0.0, 0.2554], ["H", 0.1667, 0.1667, 0.2554], ["H", 0.3333, 0.5, 0.2554], ["H", 0.5, 0.8333, 0.2554], ["H", 0.5, 0.3333, 0.2554], ["H", 0.6667, 0.6667, 0.2554], ["H", 0.8333, 0.0, 0.2554], ["H", 0.6667, 0.1667, 0.2554], ["H", 0.8333, 0.5, 0.2554], ["H", 0.0, 0.8333, 0.2554], ["H", 0.0, 0.3333, 0.2554], ["Zr", 0.978, 0.8158, 0.9438], ["O", 0.9132, 0.9074, 0.9127], ["O", 0.4821, 0.9946, 0.6292], ["O", 0.1697, 0.8323, 0.6313], ["Zr", 0.3326, 0.9665, 0.883], ["O", 0.8588, 0.6758, 0.6301], ["O", 0.1808, 0.6966, 0.8029], ["O", 0.3415, 0.5134, 0.7675], ["Zr", 0.4832, 0.2773, 0.9365], ["Zr", 0.5853, 0.9179, 0.6561], ["Zr", 0.7369, 0.1671, 0.7794], ["O", 0.4817, 0.9608, 0.738], ["O", 0.5248, 0.0653, 0.7923], ["Al", 0.1403, 0.5333, 0.7097], ["Zr", 0.779, 0.8302, 0.7672], ["O", 0.8529, 0.1931, 0.9642], ["O", 0.4647, 0.9402, 0.8567], ["O", 0.2836, 0.502, 0.8714], ["Zr", 0.3943, 0.2954, 0.7128], ["O", 0.1945, 0.1745, 0.7305], ["O", 0.9716, 0.0279, 0.6952], ["O", 0.9787, 0.8225, 0.8614], ["O", 0.32, 0.8426, 0.9181], ["O", 0.4599, 0.7207, 0.8256], ["Zr", 0.6664, 0.6598, 0.7045], ["O", 0.4684, 0.1399, 0.9071], ["O", 0.633, 0.496, 0.7325], ["O", 0.4895, 0.686, 0.919], ["O", 0.1651, 0.5378, 0.9203], ["O", 0.5029, 0.0029, 0.9658], ["O", 0.8678, 0.4242, 0.9043], ["O", 0.7472, 0.3589, 0.6961], ["Zr", 0.9553, 0.5992, 0.8774], ["O", 0.8556, 0.1698, 0.6312], ["O", 0.2044, 0.468, 0.8156], ["O", 0.4049, 0.8813, 0.6817], ["O", 0.6852, 0.1053, 0.6788], ["O", 0.4752, 0.478, 0.9627], ["O", 0.2126, 0.0831, 0.8772], ["Zr", 0.4354, 0.7765, 0.7169], ["O", 0.4874, 0.4881, 0.6894], ["Zr", 0.6158, 0.1683, 0.7167], ["Zr", 0.0759, 0.9521, 0.7253], ["Zr", 0.15, 0.5192, 0.7734], ["O", 0.2007, 0.9169, 0.7613], ["O", 0.0735, 0.1997, 0.8503], ["O", 0.0347, 0.7083, 0.9174], ["Zr", 0.3501, 0.4886, 0.6569], ["O", 0.6141, 0.7616, 0.7392], ["O", 0.3596, 0.6646, 0.6317], ["O", 0.9826, 0.2822, 0.6836], ["Zr", 0.8501, 0.0356, 0.936], ["O", 0.3311, 0.1629, 0.9646], ["O", 0.1386, 0.8938, 0.6863], ["Zr", 0.8099, 0.726, 0.8323], ["O", 0.7337, 0.3174, 0.7518], ["O", 0.9872, 0.2028, 0.9111], ["O", 0.6839, 0.0002, 0.9128], ["O", 0.7804, 0.8982, 0.849], ["Zr", 0.293, 0.3252, 0.866], ["O", 0.2948, 0.5807, 0.6904], ["Al", 0.0778, 0.7564, 0.7817], ["Zr", 0.8347, 0.5185, 0.7289], ["O", 0.3268, 0.1435, 0.6304], ["O", 0.6896, 0.3215, 0.6312], ["O", 0.0113, 0.5676, 0.6948], ["O", 0.0151, 0.5257, 0.9647], ["O", 0.9452, 0.7901, 0.7984], ["O", 0.682, 0.8513, 0.6287], ["O", 0.1692, 0.3603, 0.9628], ["Zr", 0.9712, 0.3692, 0.931], ["O", 0.1556, 0.8231, 0.9657], ["O", 0.9916, 0.997, 0.9659], ["O", 0.244, 0.6685, 0.7379], ["O", 0.1738, 0.3431, 0.6296], ["O", 0.8846, 0.7593, 0.7378], ["O", 0.4159, 0.3829, 0.8319], ["Zr", 0.3266, 0.0029, 0.6596], ["O", 0.0098, 0.0076, 0.6297], ["O", 0.9585, 0.3222, 0.7886], ["O", 0.9909, 0.5053, 0.634], ["O", 0.1773, 0.7538, 0.8672], ["Zr", 0.978, 0.1784, 0.7247], ["O", 0.3825, 0.3595, 0.9083], ["Zr", 0.9852, 0.3096, 0.8312], ["O", 0.8208, 0.6672, 0.9656], ["Zr", 0.3373, 0.5012, 0.9306], ["O", 0.3259, 0.6847, 0.9642], ["O", 0.5017, 0.4996, 0.63], ["O", 0.4511, 0.186, 0.7432], ["Zr", 0.6247, 0.9421, 0.8313], ["O", 0.4434, 0.1666, 0.6889], ["Zr", 0.5101, 0.8698, 0.9348], ["Zr", 0.436, 0.5388, 0.8043], ["O", 0.989, 0.5906, 0.7616], ["O", 0.2446, 0.2759, 0.6776], ["Zr", 0.8303, 0.317, 0.6598], ["O", 0.6563, 0.6662, 0.7993], ["O", 0.7784, 0.5573, 0.8543], ["O", 0.7168, 0.9593, 0.7907], ["O", 0.5806, 0.7753, 0.6852], ["Al", 0.1766, 0.6922, 0.9403], ["Zr", 0.048, 0.1628, 0.6582], ["Zr", 0.2532, 0.6496, 0.8434], ["O", 0.9548, 0.0169, 0.7543], ["Al", 0.3974, 0.0248, 0.7633], ["O", 0.7703, 0.1641, 0.8291], ["Zr", 0.9984, 0.6941, 0.6605], ["Zr", 0.994, 0.0038, 0.8734], ["O", 0.832, 0.6527, 0.6876], ["O", 0.7758, 0.1173, 0.7374], ["O", 0.021, 0.4882, 0.8511], ["O", 0.653, 0.3343, 0.9637], ["O", 0.6765, 0.8681, 0.9644], ["O", 0.0756, 0.3922, 0.7355]]}, "structure_after_r2scan": {"lattice_angstrom": [[9.228, 5.328, 0.0], [-9.228, 5.328, 0.0], [0.0, 0.0, 46.088]], "sites_fractional": [["Si", 0.9976, 0.4985, 0.5968], ["Si", 0.1652, 0.8292, 0.5944], ["Si", 0.0022, 0.9983, 0.5937], ["Si", 0.1684, 0.3336, 0.5933], ["Si", 0.3398, 0.665, 0.596], ["Si", 0.3325, 0.1618, 0.5949], ["Si", 0.5027, 0.498, 0.5946], ["Si", 0.671, 0.8345, 0.5934], ["Si", 0.4961, 0.9967, 0.5932], ["Si", 0.6689, 0.3297, 0.5957], ["Si", 0.8351, 0.666, 0.5945], ["Si", 0.8376, 0.1645, 0.5949], ["C", 0.1682, 0.6629, 0.5829], ["C", 0.3307, 0.996, 0.5803], ["C", 0.1686, 0.1666, 0.5808], ["C", 0.3357, 0.4989, 0.5807], ["C", 0.5013, 0.8324, 0.5808], ["C", 0.5017, 0.3296, 0.582], ["C", 0.6685, 0.6658, 0.5812], ["C", 0.837, 0.0003, 0.5803], ["C", 0.6679, 0.1629, 0.5818], ["C", 0.8333, 0.4979, 0.5815], ["C", 0.0014, 0.8319, 0.5806], ["C", 0.0005, 0.3343, 0.5816], ["Si", 0.1667, 0.6654, 0.5408], ["Si", 0.3324, 0.9991, 0.5397], ["Si", 0.1673, 0.1667, 0.54], ["Si", 0.3337, 0.5, 0.54], ["Si", 0.4997, 0.8328, 0.54], ["Si", 0.5003, 0.3325, 0.5406], ["Si", 0.667, 0.6663, 0.5401], ["Si", 0.834, 0.0004, 0.5398], ["Si", 0.6671, 0.1659, 0.5403], ["Si", 0.8333, 0.4994, 0.5405], ["Si", 0.0003, 0.8331, 0.5399], ["Si", 0.9998, 0.3339, 0.5403], ["C", 0.1667, 0.5, 0.5264], ["C", 0.3333, 0.8333, 0.5264], ["C", 0.1667, 1.0, 0.5264], ["C", 0.3333, 0.3333, 0.5264], ["C", 0.5, 0.6667, 0.5264], ["C", 0.5, 0.1667, 0.5264], ["C", 0.6667, 0.5, 0.5264], ["C", 0.8333, 0.8333, 0.5264], ["C", 0.6667, 1.0, 0.5264], ["C", 0.8333, 0.3333, 0.5264], ["C", 0.0, 0.6667, 0.5264], ["C", 0.0, 0.1667, 0.5264], ["Si", 0.1667, 0.5, 0.4853], ["Si", 0.3333, 0.8333, 0.4853], ["Si", 0.1667, 1.0, 0.4853], ["Si", 0.3333, 0.3333, 0.4853], ["Si", 0.5, 0.6667, 0.4853], ["Si", 0.5, 0.1667, 0.4853], ["Si", 0.6667, 0.5, 0.4853], ["Si", 0.8333, 0.8333, 0.4853], ["Si", 0.6667, 1.0, 0.4853], ["Si", 0.8333, 0.3333, 0.4853], ["Si", 0.0, 0.6667, 0.4853], ["Si", 0.0, 0.1667, 0.4853], ["C", 0.1667, 0.6667, 0.4717], ["C", 0.3333, 0.0, 0.4717], ["C", 0.1667, 0.1667, 0.4717], ["C", 0.3333, 0.5, 0.4717], ["C", 0.5, 0.8333, 0.4717], ["C", 0.5, 0.3333, 0.4717], ["C", 0.6667, 0.6667, 0.4717], ["C", 0.8333, 0.0, 0.4717], ["C", 0.6667, 0.1667, 0.4717], ["C", 0.8333, 0.5, 0.4717], ["C", 0.0, 0.8333, 0.4717], ["C", 0.0, 0.3333, 0.4717], ["Si", 0.1667, 0.6667, 0.4307], ["Si", 0.3333, 0.0, 0.4307], ["Si", 0.1667, 0.1667, 0.4307], ["Si", 0.3333, 0.5, 0.4307], ["Si", 0.5, 0.8333, 0.4307], ["Si", 0.5, 0.3333, 0.4307], ["Si", 0.6667, 0.6667, 0.4307], ["Si", 0.8333, 0.0, 0.4307], ["Si", 0.6667, 0.1667, 0.4307], ["Si", 0.8333, 0.5, 0.4307], ["Si", 0.0, 0.8333, 0.4307], ["Si", 0.0, 0.3333, 0.4307], ["C", 1.0, 0.5, 0.4172], ["C", 0.1667, 0.8333, 0.4172], ["C", 0.0, 0.0, 0.4172], ["C", 0.1667, 0.3333, 0.4172], ["C", 0.3333, 0.6667, 0.4172], ["C", 0.3333, 0.1667, 0.4172], ["C", 0.5, 0.5, 0.4172], ["C", 0.6667, 0.8333, 0.4172], ["C", 0.5, 1.0, 0.4172], ["C", 0.6667, 0.3333, 0.4172], ["C", 0.8333, 0.6667, 0.4172], ["C", 0.8333, 0.1667, 0.4172], ["Si", 1.0, 0.5, 0.3761], ["Si", 0.1667, 0.8333, 0.3761], ["Si", 0.0, 0.0, 0.3761], ["Si", 0.1667, 0.3333, 0.3761], ["Si", 0.3333, 0.6667, 0.3761], ["Si", 0.3333, 0.1667, 0.3761], ["Si", 0.5, 0.5, 0.3761], ["Si", 0.6667, 0.8333, 0.3761], ["Si", 0.5, 1.0, 0.3761], ["Si", 0.6667, 0.3333, 0.3761], ["Si", 0.8333, 0.6667, 0.3761], ["Si", 0.8333, 0.1667, 0.3761], ["C", 0.1667, 0.6667, 0.3624], ["C", 0.3333, 0.0, 0.3624], ["C", 0.1667, 0.1667, 0.3624], ["C", 0.3333, 0.5, 0.3624], ["C", 0.5, 0.8333, 0.3624], ["C", 0.5, 0.3333, 0.3624], ["C", 0.6667, 0.6667, 0.3624], ["C", 0.8333, 0.0, 0.3624], ["C", 0.6667, 0.1667, 0.3624], ["C", 0.8333, 0.5, 0.3624], ["C", 0.0, 0.8333, 0.3624], ["C", 0.0, 0.3333, 0.3624], ["H", 0.1667, 0.6667, 0.3392], ["H", 0.3333, 0.0, 0.3392], ["H", 0.1667, 0.1667, 0.3392], ["H", 0.3333, 0.5, 0.3392], ["H", 0.5, 0.8333, 0.3392], ["H", 0.5, 0.3333, 0.3392], ["H", 0.6667, 0.6667, 0.3392], ["H", 0.8333, 0.0, 0.3392], ["H", 0.6667, 0.1667, 0.3392], ["H", 0.8333, 0.5, 0.3392], ["H", 0.0, 0.8333, 0.3392], ["H", 0.0, 0.3333, 0.3392], ["Si", 0.0011, 0.5056, 0.0005], ["Si", 0.167, 0.8335, 0.0016], ["Si", 0.9987, 0.0025, 0.0013], ["Si", 0.1652, 0.3385, 0.9984], ["Si", 0.332, 0.6696, 0.0004], ["Si", 0.3304, 0.1657, 0.0001], ["Si", 0.4939, 0.4962, 0.9985], ["Si", 0.6662, 0.8382, 0.9998], ["Si", 0.4997, 0.0016, 0.9999], ["Si", 0.6628, 0.333, 0.9988], ["Si", 0.8264, 0.6638, 0.0009], ["Si", 0.8343, 0.1725, 0.0004], ["C", 0.1668, 0.6687, 0.0146], ["C", 0.3322, 0.0008, 0.0138], ["C", 0.1655, 0.1702, 0.0128], ["C", 0.332, 0.5022, 0.013], ["C", 0.4992, 0.8346, 0.0137], ["C", 0.4976, 0.3332, 0.0133], ["C", 0.6613, 0.6667, 0.0126], ["C", 0.8329, 0.0037, 0.0137], ["C", 0.6663, 0.169, 0.0132], ["C", 0.8307, 0.4995, 0.0131], ["C", 0.9978, 0.8333, 0.0136], ["C", 1.0, 0.3376, 0.0135], ["Si", 0.1669, 0.6668, 0.0551], ["Si", 0.3334, 0.0002, 0.0547], ["Si", 0.1667, 0.1679, 0.0543], ["Si", 0.3332, 0.5002, 0.0542], ["Si", 0.4999, 0.8332, 0.0546], ["Si", 0.4996, 0.3333, 0.0543], ["Si", 0.6648, 0.6662, 0.0542], ["Si", 0.833, 0.0008, 0.0547], ["Si", 0.6667, 0.1672, 0.0543], ["Si", 0.8325, 0.4992, 0.0544], ["Si", 0.9996, 0.8332, 0.0548], ["Si", 0.0002, 0.3341, 0.0545], ["C", 0.1667, 0.5, 0.0682], ["C", 0.3333, 0.8333, 0.0682], ["C", 0.1667, 1.0, 0.0682], ["C", 0.3333, 0.3333, 0.0682], ["C", 0.5, 0.6667, 0.0682], ["C", 0.5, 0.1667, 0.0682], ["C", 0.6667, 0.5, 0.0682], ["C", 0.8333, 0.8333, 0.0682], ["C", 0.6667, 1.0, 0.0682], ["C", 0.8333, 0.3333, 0.0682], ["C", 0.0, 0.6667, 0.0682], ["C", 0.0, 0.1667, 0.0682], ["Si", 0.1667, 0.5, 0.1093], ["Si", 0.3333, 0.8333, 0.1093], ["Si", 0.1667, 1.0, 0.1093], ["Si", 0.3333, 0.3333, 0.1093], ["Si", 0.5, 0.6667, 0.1093], ["Si", 0.5, 0.1667, 0.1093], ["Si", 0.6667, 0.5, 0.1093], ["Si", 0.8333, 0.8333, 0.1093], ["Si", 0.6667, 1.0, 0.1093], ["Si", 0.8333, 0.3333, 0.1093], ["Si", 0.0, 0.6667, 0.1093], ["Si", 0.0, 0.1667, 0.1093], ["C", 0.1667, 0.6667, 0.1229], ["C", 0.3333, 0.0, 0.1229], ["C", 0.1667, 0.1667, 0.1229], ["C", 0.3333, 0.5, 0.1229], ["C", 0.5, 0.8333, 0.1229], ["C", 0.5, 0.3333, 0.1229], ["C", 0.6667, 0.6667, 0.1229], ["C", 0.8333, 0.0, 0.1229], ["C", 0.6667, 0.1667, 0.1229], ["C", 0.8333, 0.5, 0.1229], ["C", 0.0, 0.8333, 0.1229], ["C", 0.0, 0.3333, 0.1229], ["Si", 0.1667, 0.6667, 0.1639], ["Si", 0.3333, 0.0, 0.1639], ["Si", 0.1667, 0.1667, 0.1639], ["Si", 0.3333, 0.5, 0.1639], ["Si", 0.5, 0.8333, 0.1639], ["Si", 0.5, 0.3333, 0.1639], ["Si", 0.6667, 0.6667, 0.1639], ["Si", 0.8333, 0.0, 0.1639], ["Si", 0.6667, 0.1667, 0.1639], ["Si", 0.8333, 0.5, 0.1639], ["Si", 0.0, 0.8333, 0.1639], ["Si", 0.0, 0.3333, 0.1639], ["C", 1.0, 0.5, 0.1774], ["C", 0.1667, 0.8333, 0.1774], ["C", 0.0, 0.0, 0.1774], ["C", 0.1667, 0.3333, 0.1774], ["C", 0.3333, 0.6667, 0.1774], ["C", 0.3333, 0.1667, 0.1774], ["C", 0.5, 0.5, 0.1774], ["C", 0.6667, 0.8333, 0.1774], ["C", 0.5, 1.0, 0.1774], ["C", 0.6667, 0.3333, 0.1774], ["C", 0.8333, 0.6667, 0.1774], ["C", 0.8333, 0.1667, 0.1774], ["Si", 1.0, 0.5, 0.2185], ["Si", 0.1667, 0.8333, 0.2185], ["Si", 0.0, 0.0, 0.2185], ["Si", 0.1667, 0.3333, 0.2185], ["Si", 0.3333, 0.6667, 0.2185], ["Si", 0.3333, 0.1667, 0.2185], ["Si", 0.5, 0.5, 0.2185], ["Si", 0.6667, 0.8333, 0.2185], ["Si", 0.5, 1.0, 0.2185], ["Si", 0.6667, 0.3333, 0.2185], ["Si", 0.8333, 0.6667, 0.2185], ["Si", 0.8333, 0.1667, 0.2185], ["C", 0.1667, 0.6667, 0.2322], ["C", 0.3333, 0.0, 0.2322], ["C", 0.1667, 0.1667, 0.2322], ["C", 0.3333, 0.5, 0.2322], ["C", 0.5, 0.8333, 0.2322], ["C", 0.5, 0.3333, 0.2322], ["C", 0.6667, 0.6667, 0.2322], ["C", 0.8333, 0.0, 0.2322], ["C", 0.6667, 0.1667, 0.2322], ["C", 0.8333, 0.5, 0.2322], ["C", 0.0, 0.8333, 0.2322], ["C", 0.0, 0.3333, 0.2322], ["H", 0.1667, 0.6667, 0.2554], ["H", 0.3333, 0.0, 0.2554], ["H", 0.1667, 0.1667, 0.2554], ["H", 0.3333, 0.5, 0.2554], ["H", 0.5, 0.8333, 0.2554], ["H", 0.5, 0.3333, 0.2554], ["H", 0.6667, 0.6667, 0.2554], ["H", 0.8333, 0.0, 0.2554], ["H", 0.6667, 0.1667, 0.2554], ["H", 0.8333, 0.5, 0.2554], ["H", 0.0, 0.8333, 0.2554], ["H", 0.0, 0.3333, 0.2554], ["Zr", 0.981, 0.8109, 0.944], ["O", 0.9122, 0.8987, 0.9122], ["O", 0.4735, 0.9853, 0.6292], ["O", 0.1578, 0.8217, 0.6308], ["Zr", 0.3247, 0.9463, 0.883], ["O", 0.8514, 0.6721, 0.6296], ["O", 0.1615, 0.672, 0.8013], ["O", 0.3199, 0.484, 0.7667], ["Zr", 0.4797, 0.2642, 0.9363], ["Zr", 0.5613, 0.8895, 0.6557], ["Zr", 0.7113, 0.1411, 0.7803], ["O", 0.4464, 0.9265, 0.7367], ["O", 0.5003, 0.046, 0.7902], ["Al", 0.0979, 0.4719, 0.7052], ["Zr", 0.7487, 0.7993, 0.7671], ["O", 0.8494, 0.1845, 0.9642], ["O", 0.4563, 0.9201, 0.8566], ["O", 0.2644, 0.4757, 0.8686], ["Zr", 0.3713, 0.2704, 0.7122], ["O", 0.1677, 0.143, 0.7291], ["O", 0.9447, 0.0091, 0.6935], ["O", 0.9657, 0.7925, 0.8593], ["O", 0.3167, 0.8288, 0.9181], ["O", 0.4403, 0.6951, 0.8243], ["Zr", 0.6472, 0.6368, 0.7044], ["O", 0.4575, 0.1242, 0.9066], ["O", 0.6115, 0.4712, 0.7321], ["O", 0.4833, 0.6747, 0.9179], ["O", 0.1637, 0.5286, 0.9204], ["O", 0.5009, 0.9976, 0.9651], ["O", 0.8625, 0.4112, 0.9055], ["O", 0.7157, 0.3288, 0.696], ["Zr", 0.9463, 0.5805, 0.8781], ["O", 0.8573, 0.1725, 0.6311], ["O", 0.1826, 0.4415, 0.814], ["O", 0.3824, 0.8596, 0.6808], ["O", 0.6717, 0.0831, 0.678], ["O", 0.4739, 0.4747, 0.963], ["O", 0.2002, 0.0567, 0.8759], ["Zr", 0.3994, 0.741, 0.7156], ["O", 0.4685, 0.4632, 0.6893], ["Zr", 0.5914, 0.1367, 0.7162], ["Zr", 0.0517, 0.924, 0.7246], ["Zr", 0.1255, 0.4908, 0.7718], ["O", 0.1728, 0.8883, 0.7599], ["O", 0.057, 0.1737, 0.8505], ["O", 0.0326, 0.6998, 0.9173], ["Zr", 0.3443, 0.477, 0.6563], ["O", 0.5889, 0.7365, 0.7383], ["O", 0.3637, 0.6648, 0.6313], ["O", 0.9812, 0.2855, 0.6845], ["Zr", 0.8488, 0.0275, 0.9359], ["O", 0.3276, 0.1572, 0.9644], ["O", 0.1171, 0.8731, 0.6858], ["Zr", 0.7893, 0.6902, 0.8318], ["O", 0.7106, 0.2883, 0.7511], ["O", 0.9845, 0.1985, 0.9123], ["O", 0.6811, 0.9861, 0.9121], ["O", 0.7669, 0.8665, 0.8485], ["Zr", 0.2778, 0.3002, 0.8667], ["O", 0.2645, 0.553, 0.6879], ["Al", 0.0542, 0.7276, 0.7808], ["Zr", 0.8088, 0.4885, 0.7283], ["O", 0.3218, 0.1361, 0.63], ["O", 0.6839, 0.3181, 0.631], ["O", 0.9791, 0.5311, 0.6931], ["O", 0.0168, 0.5237, 0.9649], ["O", 0.9206, 0.7587, 0.7973], ["O", 0.6794, 0.8522, 0.6284], ["O", 0.1646, 0.3538, 0.9631], ["Zr", 0.9707, 0.3614, 0.9326], ["O", 0.1574, 0.8186, 0.9655], ["O", 0.9908, 0.9924, 0.9654], ["O", 0.2107, 0.6257, 0.7354], ["O", 0.1689, 0.3361, 0.6293], ["O", 0.8548, 0.734, 0.7361], ["O", 0.3928, 0.3521, 0.8316], ["Zr", 0.3113, 0.9884, 0.6585], ["O", 0.0071, 0.0051, 0.6291], ["O", 0.9333, 0.2992, 0.7892], ["O", 0.982, 0.4975, 0.6335], ["O", 0.1691, 0.7323, 0.867], ["Zr", 0.9468, 0.1432, 0.7253], ["O", 0.374, 0.3461, 0.9086], ["Zr", 0.9688, 0.2861, 0.8315], ["O", 0.8212, 0.6637, 0.9652], ["Zr", 0.3356, 0.4916, 0.9319], ["O", 0.3256, 0.6772, 0.9642], ["O", 0.4987, 0.4949, 0.6297], ["O", 0.4264, 0.1585, 0.742], ["Zr", 0.6123, 0.912, 0.8325], ["O", 0.4252, 0.1464, 0.6881], ["Zr", 0.5084, 0.8592, 0.9352], ["Zr", 0.4112, 0.5073, 0.8038], ["O", 0.9647, 0.5638, 0.7606], ["O", 0.2285, 0.2565, 0.677], ["Zr", 0.8148, 0.3056, 0.6601], ["O", 0.6332, 0.635, 0.7991], ["O", 0.7649, 0.5279, 0.8549], ["O", 0.6885, 0.9291, 0.7905], ["O", 0.5477, 0.7379, 0.6836], ["Al", 0.1737, 0.682, 0.9408], ["Zr", 0.033, 0.1521, 0.6578], ["Zr", 0.2351, 0.625, 0.8419], ["O", 0.9279, 0.9866, 0.7538], ["Al", 0.3702, 0.9974, 0.7619], ["O", 0.7535, 0.1338, 0.8289], ["Zr", 0.9818, 0.6764, 0.6601], ["Zr", 0.9821, 0.9736, 0.8717], ["O", 0.8091, 0.6265, 0.6862], ["O", 0.7447, 0.084, 0.7378], ["O", 0.0033, 0.4671, 0.8503], ["O", 0.6506, 0.3283, 0.9633], ["O", 0.674, 0.861, 0.9642], ["O", 0.0464, 0.3549, 0.7361]]}, "definitions": "The barrier for holes is the channel's valence edge less the insulator's, and that for electrons is the insulator's conduction edge less the channel's. By our own rule, the glass's valence edge passes over one filled level for every 20 anions, which in oxides usually puts it 0.2 to 0.7 eV under the highest, and with nitrogen can put it further. Its conduction edge passes over up to as many empty levels that are spread over fewer than ten atoms.", "run_times": ["r²SCAN and HSE06 on the channel's crystal (8 atoms): 8 s on 16 vCPUs (Intel Xeon).", "melt, quench and vibrations of the glass with PET-MAD, 6 runs (103 atoms): 2,084 to 2,220 s each on 4 vCPUs (AMD EPYC).", "r²SCAN relaxation of the glass in the DFT code, 6 runs (103 atoms): 127 to 911 s each on 16 vCPUs (AMD EPYC, Intel Xeon).", "levels of the glass in the DFT code, once with HSE06 and twice with dielectric-dependent PBE0, 6 runs (103 atoms): 203 to 425 s each on 16 vCPUs (AMD EPYC, Intel Xeon).", "melt and quench of the insulator on the channel with PET-MAD, 10 runs (283 atoms): 1,356 to 1,946 s each on 16 vCPUs (AMD EPYC).", "r²SCAN relaxation of the stack in the DFT code, 10 runs (379 atoms): 182 to 670 s each on 16 vCPUs (AMD EPYC, Intel Xeon)."]}